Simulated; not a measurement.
{"formula": "SrAl4O7", "space_group": "Pmn2_1", "property": "surface energy and band edges", "of": {"face": "(2 1 0)", "termination": "O, with Al at 0.18 Å beneath it as cut"}, "method": {"name": "r²SCAN on a slab, with HSE06 for the band edges that are marked so", "program": "dft", "known_error": "In our tests on ten faces, ionisation energies were on average 0.4 eV off in HSE06 and 0.8 in r²SCAN, and up to 1.1 and 1.7 too low (MgO), and seven faces' affinities 0.3 and 0.4 eV off on average, and up to 0.9 and 1.2; the surface energy is untested."}, "notes": ["The band edges are the crystal's own, and leave out the face's states in the gap.", "The cut parts a slightly buckled plane of atoms, and a face that ends in the whole plane can have very different values.", "The cut breaks 7.5 Al–O (1.73 to 1.80 Å) and 5.0 Sr–O (2.68 to 2.82 Å) bonds per nm², for the two new faces together.", "The slab is bare and stoichiometric. A learned potential (PET-OMat) chose its cut and starting positions, from which r²SCAN relaxed it, with its middle held. A reconstruction may have been missed.", "The remaining notes are on the crystal's structure and ground state.", "The gap in r²SCAN is typically 20 to 30% too narrow, by our tests."], "caution": "Some of these results are doubtful; see the notes after them.", "values": {"surface_energy_J_per_m2": 1.05, "ionisation_energy_eV": 9.11, "electron_affinity_eV": 4.33, "ionisation_energy_hse06_eV": 9.93, "electron_affinity_hse06_eV": 4.15, "gap_at_face_eV": 2.25, "filled_surface_states_above_valence_top_eV": 2.54, "tensile_surface_stress_averaged_over_directions_N_per_m": -0.7, "outer_atoms_move_out_from_slab_middle_A": {"O": 0.22}}, "structure": {"cell": {"a": 12.759, "b": 5.13, "c": 4.879}, "sites": [["Sr", "2a", 0, 0.1382, 0], ["Al", "4b", 0.1186, 0.6739, 0.4429], ["Al", "4b", 0.249, 0.1751, 0.4315], ["O", "2a", 0, 0.794, 0.327], ["O", "4b", 0.1312, 0.7431, 0.7907], ["O", "4b", 0.1349, 0.3459, 0.3608], ["O", "4b", 0.2235, 0.8589, 0.2882]], "relaxed_in": "r²SCAN", "starting_structure": "a calculated one from the Alexandria database", "slab": {"atoms": 120, "thickness_A": 20.0, "surface_cell": {"a": 4.88, "b": 16.37, "gamma": 90.0}}}, "ground_state": {"method": "r²SCAN", "program": "dft", "energy_above_hull_meV_per_atom": 81, "magnetic_order": "none"}, "notes_on_the_results": {"notes": ["Relaxing forms new Al–O bonds of 1.77 Å in place of severed ones.", "It moves O atoms by up to 1.9 Å, so the values are of a face that has rearranged, and may no longer end as it was cut.", "The surface energy isn't converged with thickness: a thinner slab gives 1.15 J/m².", "The surface stress isn't converged with thickness: a thinner slab gives 0.1 N/m.", "The remaining notes are on the crystal's structure and ground state.", "Another structure of this formula, a measured one (COD 9007445) in space group C2/c, lies 68 meV per atom below the crystal."]}, "run_times": {"this_property": ["The learned potential PET-OMat, first guess at the structure, which DFT may not use (24 atoms): 9 s on 4 vCPUs (AMD EPYC).", "The learned potential PET-OMat, screening and relaxations of candidate slabs, 5 runs: from 98 s (at most 128 atoms, 1 face) to 14 min (at most 128 atoms, 13 faces) on 16 vCPUs (AMD EPYC), summing to 31 min.", "r²SCAN single point, 12 runs: from 7 s (24 atoms, 20 k-points, cell with vacuum) to 7.1 min (120 atoms, 40 k-points, cell with vacuum) on 16 vCPUs, summing to 15 min.", "r²SCAN single point, 7 runs: from 18 s (24 atoms, 9 k-points, cell with vacuum) to 45 s (24 atoms, 70 k-points) on 4 vCPUs (Intel Xeon), summing to 3.6 min.", "r²SCAN relaxation in a fixed cell, 7 runs (cell with vacuum): from 13 s (24 atoms, 16 k-points, 5 steps) to 88 s (120 atoms, 4 k-points, 8 steps) on 16 vCPUs, summing to 6.5 min.", "r²SCAN single point with band energies, 3 runs (cell with vacuum): from 79 s (48 atoms, 20 k-points, bands at 38 k-points) to 4.7 min (120 atoms, 10 k-points, bands at 18 k-points) on 16 vCPUs (Intel Xeon), summing to 8.6 min.", "r²SCAN single point with band energies, 2 runs (24 atoms, bands at 1 k-point): 12 s (18 k-points) and 15 s (24 k-points) on 4 vCPUs (Intel Xeon).", "HSE06 single point, 4 runs: from 7 s (24 atoms, 18 k-points) to 2.6 min (72 atoms, 3 k-points, cell with vacuum) on 16 vCPUs, summing to 5.0 min.", "Together these used 18 vCPU-hours.", "These runs were for 5 cuts of its faces together."]}}